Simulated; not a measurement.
{"formula": "SrBiF5", "space_group": "C2/c", "property": "band gap under pressure", "method": {"name": "r²SCAN, from cells of slightly less and more volume with the shape and atoms relaxed, at 0 K", "program": "dft", "known_error": "In our tests of r²SCAN on nine mostly stiff crystals without moments, the gap's dE/d ln V was on average 1.0 eV from the measured one and its dE/dP 7 meV per GPa, though a soft crystal's error per GPa can be many times that."}, "notes": ["The slopes leave out spin–orbit coupling, which can change them.", "The remaining notes are on the crystal's structure and ground state.", "Without spin–orbit coupling, the gap in r²SCAN of a compound of Pb, Bi or Po can be far wider than the real one, as it is in PbTe and Bi₂Te₃.", "With spin–orbit coupling a gap in r²SCAN is usually too narrow, so it needn't be nearer the real one than the gap without."], "caution": "Some of these results are doubtful; see the notes after them.", "values": {"gap_slope_with_pressure_meV_per_GPa": 12.5, "gap_slope_with_log_volume_eV": -0.92, "least_direct_gap_slope_with_log_volume_eV": -0.92, "hydrostatic_bulk_modulus_GPa": 73.0}, "structure": {"cell": {"a": 4.363, "b": 16.026, "c": 5.783, "beta": 92.67}, "sites": [["Sr", "4e", 0, 0.179, 0.25], ["Bi", "4e", 0, 0.4225, 0.25], ["F", "4e", 0, 0.8689, 0.25], ["F", "8f", 0.0069, 0.3076, 0.9949], ["F", "8f", 0.2439, 0.4582, 0.6082]], "relaxed_in": "r²SCAN", "starting_structure": "a calculated one, made by putting other elements into a structure from the Materials Project or the Crystallography Open Database and relaxing it with the learned potential PET-OMat"}, "ground_state": {"method": "r²SCAN", "program": "dft", "energy_above_hull_meV_per_atom": 21, "band_gap_eV": 5.16, "band_gap_with_spin_orbit_eV": 4.31, "magnetic_order": "none"}, "notes_on_the_results": {"notes": ["With 2% less and more volume (steps of 0.02 in ln V), and the shape and atoms relaxed, the pressure changes by +1.54 and −1.39 GPa, which is a bulk modulus of 73.0 GPa. Each 1% of volume changes a by 0.29%, b by 0.26% and c by 0.46%, and the angles too.", "The r²SCAN gap changes by +17 meV when squeezed and by −19 meV when stretched, so dE/d ln V is −0.92 eV and dE/dP is 12.5 meV per GPa.", "The gap stays direct, so the least direct gap has nearly the same slope.", "Its elastic constants didn't settle whether the structure is mechanically stable, and these results are for it with its symmetry kept.", "A slope of under 1 eV in the volume is within the method's error, so even its sign is unsure."]}, "run_times": {"this_property": ["r²SCAN relaxation in a fixed cell, 7 runs (14 atoms, 216 k-points): from 17 s (2 steps) to 30 s (4 steps) on 16 vCPUs (AMD EPYC), summing to 2.5 min.", "r²SCAN single point with band energies, 2 runs (14 atoms, 48 k-points, bands at 65 k-points): 22 to 23 s each on 4 vCPUs (AMD EPYC).", "r²SCAN single point with band energies (14 atoms, 48 k-points, bands at 65 k-points): 14 s on 16 vCPUs (Intel Xeon).", "Together these used 46 vCPU-minutes."]}}